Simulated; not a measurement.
{"title": "On GaN(0001), with three F for every four top Ga atoms, one Ga atom takes 2 Br in exchange for the surface's halide", "sort": "ligand exchange", "process": "A model of a step in thermal atomic layer etching. Materials and reagents are varied systematically, so this pair needn't be a known or workable etch.", "surface": "GaN(0001), with three F for every four top Ga atoms. The reacting atom is one of the top Ga atoms, chosen for its bonds to F. It starts with 3 N and 3 F as neighbours, of which no F is terminal.", "notation": "Each energy is that of its equation's right side less the left, so it's negative where energy is released. What isn't in square brackets is a gas.", "series": [{"series": "On fluorides and fluorinated surfaces, a metal atom takes 2 Br in exchange for the surface's halide", "what_changes": "the surface", "here": "GaN(0001), with three F for every four top Ga atoms"}, {"series": "On GaN(0001), with three F for every four top Ga atoms, one Ga atom takes 2 of an anionic ligand in exchange for the surface's halide", "what_changes": "the ligand", "here": "Br"}, {"series": "On GaN(0001), with three F for every four top Ga atoms, one Ga atom takes one Br after another", "what_changes": "their number", "here": 2}], "method": {"slab": "The slab was cut from the bulk crystal, with 4 bilayers, and H on three in four of the back's N atoms, which fills its bands. The lowest 2 bilayers and those H are held. A search with a learned potential then led to a lower form of its top, which DFT confirmed and relaxed. For this record DFT relaxed all but the 76 held atoms of the slab's 152 (Ga₆₄N₆₄H₁₂F₁₂), in a periodic cell of 12.71 by 12.71 Å at 120° (1.40 nm²) that is 30 Å high.", "dft": "Plane-wave PAW DFT in our DFT code, with a cutoff of 570 eV (around which the plane waves fade out), the Γ point alone, Gaussian smearing of 0.02 eV and a dipole correction. Each gas is one molecule in a box, at the same cutoff. Structures were converged on r²SCAN+rVV10's own forces, to 0.03 eV/Å unless a doubt says otherwise, by our optimiser, in which a learned potential only chooses the next point. Each energy is then a single point with a search for lower electronic states, magnetic ones included. The values in HSE06-D3(BJ), rev-vdW-DF2, RPBE and ωB97M-V are such single points on r²SCAN+rVV10's structures, and not those methods' own minima or saddles. RPBE has no dispersion term, so can put a state that dispersion binds, as it does a large adsorbed molecule, far too high. The values on a finer k-mesh are single points on the same structures.", "search": "Each changed surface was searched with the potential PET-MAD-S 1.6, learned from r²SCAN without spin, with D3(BJ) added, in 144 to 432 relaxations from random starts, short hot dynamics, ligands placed anew and hops of anions. Only forms in which every ligand is whole and bonded to the reacting atom, and no other metal atom has moved by over 1.6 Å, were counted. Those counts include a deeper search, from new starts and with more moves of anions, for the surface with 2 Br on its Ga atom and 2 F fewer. Molecules' shapes and spins were searched with the learned potential OrbMol-v2. DFT relaxed the lowest one or few of each, and its own lowest is given. A lower form may exist."}, "known_errors": ["This sort missed our check against the temperatures at which chlorosilanes and TiCl₄ begin to etch fluoride powders, which tests only an order. Over 17 cases, the energy of an atom's whole removal from one flat face in r²SCAN+rVV10 put 28 of 38 like pairs (74%) in the measured order, where the mark was 75% and chance gives 50%. Those cases rest on seven slabs, and no other ligand or sort of surface was tested.", "A search with twice the effort and another seed led DFT to a form of one of the changed surfaces over 0.1 eV lower in 11 of 46 repeated cases (by up to 1.33 eV). Those repeats were made without any deeper search. On halides, slabs with 1.5 to 2.1 times the atoms changed 12 cases' energies by 0.076 eV on average (2.1% of their mean size), and by at most 0.22. VASP, on the same structures and where it found the same total moments, changed 26 cases' energies by 0.035 eV on average (1.3% of their mean size), and by at most 0.18. A finer k-mesh changed 24 cases' energies by 0.007 eV on average (0.2% of their mean size), and by at most 0.08.", "With two or more ligands on the atom, one search alone can miss a far lower form. ", "Molecules and crystals passed our check of the changes between like cases, against measured or tabulated enthalpies, which include the vibrations that these energies lack. r²SCAN+rVV10's mean errors, with their shares of the enthalpies' mean size, were 0.17 eV (5%) for 19 sublimations of halides, 0.10 eV (9%) for 13 gaseous dimers and adducts, 0.31 eV (33%) for 9 gas reactions that each exchange two to four F for Cl (half of it from InF₃ alone) and 0.33 eV (35%) for 4 reactions that form gaseous acetylacetonates. In the first two groups its values mostly lie above the enthalpies. On r²SCAN+rVV10's structures the four shares were 4, 8, 50 and 52% in HSE06-D3(BJ); 11, 10, 39 and 46% in rev-vdW-DF2; 43, 42, 41 and 53% in RPBE; 4, 5, 35 and 24% in ωB97M-V.", "Energies are electronic ones, extrapolated to no smearing, with no zero-point, thermal or entropy terms and no spin–orbit coupling. They hold for this slab and coverage, and the slab's size wasn't varied for this case.", "These are differences between minima. No barrier was calculated, nor any decomposition of the ligands, and each gas is the one written molecule, though some would condense or form larger ones."], "doubts": ["The slab is undoped, so the field of the crystal's spontaneous polarisation isn't screened by carriers."], "values": [{"quantity": "energy to take up the last ligand from its acid", "definition": "[the surface with 1 Br on its Ga atom and 1 F fewer] + HBr → [the surface with 2 Br on its Ga atom and 2 F fewer] + HF", "eV": {"r²SCAN+rVV10": -0.56, "HSE06-D3(BJ)": -0.82, "rev-vdW-DF2": -0.57, "RPBE": -0.35, "ωB97M-V": -0.59, "r²SCAN+rVV10 on a finer k-mesh": -0.56}, "agreement": "The 4 methods with dispersion agree on the sign, and span 0.26 eV, or 46% of r²SCAN+rVV10's value. RPBE, without dispersion, has the same sign as r²SCAN+rVV10."}, {"quantity": "energy to take up the last ligand from another reagent", "definition": "[the surface with 1 Br on its Ga atom and 1 F fewer] + SiBr₄ → [the surface with 2 Br on its Ga atom and 2 F fewer] + SiFBr₃", "eV": {"r²SCAN+rVV10": -1.11, "HSE06-D3(BJ)": -1.23, "rev-vdW-DF2": -1.05, "RPBE": -0.8, "ωB97M-V": -1.12, "r²SCAN+rVV10 on a finer k-mesh": -1.11}, "agreement": "The 4 methods with dispersion agree on the sign, and span 0.18 eV, or 16% of r²SCAN+rVV10's value. RPBE, without dispersion, has the same sign as r²SCAN+rVV10."}], "notes": ["With 1 Br, 1 of the surface's own F has gone to a new site, and that state's energy includes this, on which the methods can differ much.", "With 1 Br, a ligand is mainly bonded to a neighbouring Ga atom.", "In the search for the surface with 2 Br on its Ga atom and 2 F fewer, the learned potential met a form 0.11 eV below its own lowest, in which a ligand was no longer bonded to the reacting atom, and which DFT didn't calculate. That form was passed over, so the state may be metastable.", "With 2 Br, a ligand is mainly bonded to a neighbouring Ga atom."], "states": {"about": "All of these are r²SCAN+rVV10's, unless a key names another method. An atom's number is its place in the cell, and a bonded neighbour is any atom within about 1.3 times the sum of the covalent radii. A slab's gap and edges are those of the whole thin slab at its k-points, surface states and underside included, so they aren't the material's own. The dipole is the whole cell's, and is positive where its positive end is on top. Numbers differ from state to state. Positions are those of the reacting atom, its ligands and their bonded neighbours, or of the atoms around a vacancy, with the vacuum along +z.", "each": [{"state": "the starting surface", "formula": "Ga₆₄N₆₄H₁₂F₁₂", "bonded_neighbours_Å": {"Ga127": "N107 1.98, N111 1.98, N100 1.99, F144 2.08, F147 2.12, F151 2.23"}, "bonds_that_tie_it_to_the_surface_Å": {"Ga127": [1.98, 1.98, 1.99, 2.08, 2.12, 2.23]}, "bader_charges_e": {"Ga127": 1.9}, "gap_eV": {"r²SCAN+rVV10": 2.46, "HSE06-D3(BJ)": 3.31}, "band_edges_from_the_vacuum_eV": {"r²SCAN+rVV10": {"highest_filled": -8.17, "lowest_empty": -5.71}, "HSE06-D3(BJ)": {"highest_filled": -8.77, "lowest_empty": -5.46}}, "dipole_e_Å": -3.0, "positions_Å": "N100 4.76 9.99 14.63; N107 3.06 7.34 14.71; N111 1.66 10.11 14.63; Ga127 3.17 9.15 15.49; F144 3.44 10.85 16.66; F147 4.53 8.06 16.69; F151 1.40 8.51 16.68"}, {"state": "the surface with 1 Br on its Ga atom and 1 F fewer", "formula": "Ga₆₄N₆₄H₁₂BrF₁₁", "other_starts_relaxed_by_dft_lie_higher_by_eV": [0.0, 0.0, 0.0], "bonded_neighbours_Å": {"Ga127": "N107 1.93, N111 1.97, N100 1.97, F146 1.99, F147 2.30, Br152 2.99"}, "bonds_that_tie_it_to_the_surface_Å": {"Ga127": [1.93, 1.97, 1.97, 1.99, 2.3]}, "ligands'_bonds_to_metal_atoms_Å": ["Br: Br152–Ga120 2.59, Br152–Ga121 2.57, Br152–Ga127 2.99"], "rise_from_its_starting_place_Å": -0.06, "bader_charges_e": {"Ga127": 1.82, "Br152": -0.47}, "gap_eV": {"r²SCAN+rVV10": 2.49, "HSE06-D3(BJ)": 3.33}, "dipole_e_Å": -2.96}, {"state": "the surface with 2 Br on its Ga atom and 2 F fewer", "formula": "Ga₆₄N₆₄H₁₂Br₂F₁₀", "other_starts_relaxed_by_dft_lie_higher_by_eV": [0.0, 0.0, 0.0], "bonded_neighbours_Å": {"Ga127": "N107 1.93, N111 1.93, N100 1.99, F149 2.06, Br152 2.97, Br151 2.98"}, "bonds_that_tie_it_to_the_surface_Å": {"Ga127": [1.93, 1.93, 1.99, 2.06]}, "ligands'_bonds_to_metal_atoms_Å": ["Br: Br151–Ga116 2.60, Br151–Ga123 2.57, Br151–Ga127 2.98", "Br: Br152–Ga120 2.60, Br152–Ga121 2.57, Br152–Ga127 2.97"], "rise_from_its_starting_place_Å": -0.09, "bader_charges_e": {"Ga127": 1.75, "Br151": -0.48, "Br152": -0.47, "sum over the ligands": -0.95}, "gap_eV": {"r²SCAN+rVV10": 2.52, "HSE06-D3(BJ)": 3.35}, "band_edges_from_the_vacuum_eV": {"r²SCAN+rVV10": {"highest_filled": -8.04, "lowest_empty": -5.52}, "HSE06-D3(BJ)": {"highest_filled": -8.64, "lowest_empty": -5.29}}, "dipole_e_Å": -2.88, "positions_Å": "N100 4.72 10.05 14.75; N107 3.15 7.34 14.72; N111 1.62 10.15 14.64; Ga116 6.30 9.15 15.38; Ga120 4.72 11.88 15.37; Ga121 1.64 11.92 15.33; Ga123 4.74 6.47 15.36; Ga127 3.08 9.14 15.40; F149 1.58 8.45 16.64; Br151 5.04 8.05 17.37; Br152 3.12 11.38 17.36"}, {"state": "HBr", "formula": "HBr", "bonded_neighbours_Å": {"H1": "Br2 1.42"}, "bader_charges_e": {"H1": 0.13, "Br2": -0.13}}, {"state": "HF", "formula": "HF", "bonded_neighbours_Å": {"H1": "F2 0.92"}, "bader_charges_e": {"H1": 0.72, "F2": -0.72}}, {"state": "SiBr₄", "formula": "SiBr₄", "bonded_neighbours_Å": {"Si1": "Br4 2.19, Br3 2.19, Br5 2.19, Br2 2.19"}, "bader_charges_e": {"Si1": 2.72, "Br5": -0.68}}, {"state": "SiFBr₃", "formula": "SiBr₃F", "bonded_neighbours_Å": {"Si1": "F2 1.58, Br3 2.18, Br4 2.18, Br5 2.18"}, "bader_charges_e": {"Si1": 2.94, "F2": -0.86, "Br5": -0.69}}]}, "run_times": ["r²SCAN+rVV10 relaxation in our DFT code, with the learned potential PET-MAD choosing the steps, 9 runs (152 atoms): 72 to 238 s each on 16 vCPUs (AMD EPYC, Intel Xeon).", "r²SCAN+rVV10 single point in our DFT code, with a search for lower electronic states, 12 runs (152 atoms): 93 to 491 s each on 16 vCPUs (AMD EPYC, AMD EPYC 9755, Intel Xeon).", "search for low forms with the learned potential PET-MAD and D3(BJ), 4 runs (152 atoms): 1,043 to 3,516 s each on 16 vCPUs (AMD EPYC, Intel Xeon).", "rev-vdW-DF2 single point in our DFT code, with a search for lower electronic states, 3 runs (152 atoms): 93 to 218 s each on 16 vCPUs (Intel Xeon, Intel Xeon 6975P-C).", "RPBE single point in our DFT code, with a search for lower electronic states, 3 runs (152 atoms): 63 to 164 s each on 16 vCPUs (AMD EPYC, Intel Xeon).", "HSE06-D3(BJ) single point in our DFT code, with a search for lower electronic states (152 atoms): 371 s on 16 vCPUs (AMD EPYC).", "ωB97M-V single point in our DFT code, with a search for lower electronic states (152 atoms): 1,435 s on 16 vCPUs (Intel Xeon).", "HSE06-D3(BJ) single point in our DFT code, with a search for lower electronic states, 2 runs (152 atoms): 18 to 19 s each on one H100.", "ωB97M-V single point in our DFT code, with a search for lower electronic states, 2 runs (152 atoms): 39 s each on one H100.", "search for a molecule's low forms with the learned potential OrbMol-v2, 4 runs (2 to 5 atoms): 9 to 16 s each on 8 vCPUs (AMD EPYC, Intel Xeon).", "r²SCAN+rVV10 relaxation of a molecule in our DFT code, with the learned potential OrbMol-v2 choosing the steps, 4 runs (2 to 5 atoms): 12 to 17 s each on 16 vCPUs (AMD EPYC).", "r²SCAN+rVV10 single point of a molecule in our DFT code, with a search for lower electronic states, 8 runs (2 to 5 atoms): 27 to 72 s each on 8 vCPUs (AMD EPYC, Intel Xeon).", "rev-vdW-DF2 single point of a molecule in our DFT code, with a search for lower electronic states, 4 runs (2 to 5 atoms): 18 to 25 s each on 8 vCPUs (AMD EPYC).", "RPBE single point of a molecule in our DFT code, with a search for lower electronic states, 4 runs (2 to 5 atoms): 9 to 13 s each on 8 vCPUs (AMD EPYC).", "HSE06-D3(BJ) single point of a molecule in our DFT code, with a search for lower electronic states, 2 runs (2 atoms): 19 to 21 s each on 8 vCPUs (AMD EPYC).", "ωB97M-V single point of a molecule in our DFT code, with a search for lower electronic states, 2 runs (2 atoms): 59 to 66 s each on 8 vCPUs (AMD EPYC).", "HSE06-D3(BJ) single point of a molecule in our DFT code, with a search for lower electronic states, 2 runs (5 atoms): 11 s each on one H200.", "ωB97M-V single point of a molecule in our DFT code, with a search for lower electronic states (5 atoms): 17 s on one H100.", "ωB97M-V single point of a molecule in our DFT code, with a search for lower electronic states (5 atoms): 17 s on one H200."]}